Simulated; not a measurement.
{"subject": "2H-WS₂ with Cl on 6.25% of the S sites (2.3×10²¹ cm⁻³)", "series": ["Dopants on 6.25% of the S sites of 2H-WS₂ (2.3×10²¹ cm⁻³)", "Cl on S in 2H-WS₂"], "host": {"name": "2H-WS₂", "space_group": "P6_3/mmc", "conventional_vectors_ang": {"a": [3.17, 0.0, 0.0], "b": [-1.585, 2.746, 0.0], "c": [0.0, 0.0, 12.494]}, "about": "Its lattice was relaxed beforehand in our DFT code, with r²SCAN+rVV10. It's the bulk layered crystal, and not a monolayer. Where the cell has several layers, only one holds a dopant.", "conduction_edge_at": "0.53 of the way from Γ to K", "valence_edge_at": "Γ"}, "cell": {"about": "One neutral dopant in a periodic cell with the undoped lattice, so the dopants form an ordered array, all of them substitutional, with no pairs, clusters or compensating defects. It doesn't show whether so much can be dissolved, or how much of it would be active in a real sample. In particular, one neutral dopant can't form a negative DX centre by taking another's electron.", "formula": "W8S15Cl", "nearest_dopants_apart_ang": 6.3, "vectors_ang": [[3.17, 5.491, 0.0], [-3.17, 5.491, 0.0], [0.0, 0.0, 12.494]]}, "structure": {"method": "r²SCAN+rVV10 in VASP 6.6.1 (our patched build), on a k-mesh of 4×4×4, shifted off Γ, with our own optimiser. PBEsol first relaxed 6 starts with no symmetry in a cell of 72 atoms: the dopant on its site, with its neighbours moved out or in, with a bond broken in either of two ways, and shaken. r²SCAN+rVV10 then relaxed the lowest few there, each with the symmetry that it nearly had, and the best once more with no symmetry and a bond stretched. The lowest, and up to three others that might be lower at this concentration, were then relaxed in this cell. A form with less symmetry is taken only if it's lower by about 0.03 eV. In r²SCAN+rVV10, a dopant whose valence differs from the replaced atom's began with a moment, and unless one is given lost it, or was lower without it. A hybrid's own relaxation, which wasn't run, might trap a carrier that this leaves free.", "site": "S site, beside 3 W", "point_group": "3m", "keeps_the_site's_symmetry": true, "dopant's_move_ang": 0.14, "bonds_ang": ["W 2.536", "W 2.536", "W 2.536"], "the_replaced_atom's_bonds_ang": ["W 2.409", "W 2.409", "W 2.409"], "atoms_near_the_dopant_ang": ["Cl 0.000 0.000 0.000", "W 0.000 1.869 1.714", "W 1.619 -0.935 1.714", "W -1.619 -0.935 1.714"], "other_forms": [{"energy_over_it_eV": 0.01, "site": "S site, beside 3 W", "point_group": "m", "keeps_the_site's_symmetry": false, "dopant's_move_ang": 0.29, "bonds_ang": ["W 2.485", "W 2.485", "W 2.820"], "moment_bohr_magnetons": 0.99}], "notes": ["Another site or form lies close, and the other methods might prefer it."]}, "lattice_strain": {"method": "r²SCAN+rVV10 in VASP 6.6.1 (our patched build): the doped cell's stress, less the undoped cell's and corrected for the plane waves' cutoff and the forces left on its atoms, over the host's stiffness. This is the strain that would free the cell, to first order, averaged over the dopant's orientations. It includes the free carriers' own effect. The bands below are at the undoped lattice, and the gap's further change is the undoped host's under this strain, in r²SCAN+rVV10.", "known_error": "Against measured lattices, for 17 dopants in Si, Ge, diamond, GaAs, GaSb and two oxides, the median error in the strain over the dopants' density was 0.25 Å³, or 9%, with every sign right, which passed our check. In those oxides, Nb's in SrTiO₃ was 1% too large, and Sn's in In₂O₃ 37% too small. It has no layered host. ", "mean_linear_strain_percent": -0.024, "by_axis_percent": {"across c": -0.048, "along c": 0.023}, "linear_strain_over_the_dopants'_density_ang3": -0.1, "gap's_further_change_eV": 0.002}, "bands": {"method": "Each method is a self-consistent run in VASP 6.6.1 (our patched build) on the structure above, with a Gaussian smearing of 0.08 eV and no spin–orbit coupling. Our own script unfolds its orbitals by projecting them on the host's Bloch states. A doped cell's band edge is where most of the weight of the host's edge state has gone, so the dopant's own states may lie in the gap beyond it. Where the dopant splits degenerate states, an edge or valley is the mean of those that fold onto one k-point of the cell. Changes are from the same cell with no dopant, and an edge's own shift is against the mean potential at the cores of the host's atoms beyond the dopant's neighbours. A share on an atom is that of the weight within all the atoms' spheres. Carriers count as free where over half of their orbital (or 35%, if that gives a whole number of them) lies on the host's few states nearest the edge, or nearly all on its nearest dozen, and the edge itself holds some. Two filled orbitals that share one such state evenly count as one. The plane waves reach 330 eV, with the PAW files Cl_GW, S_GW and W_sv. The undoped host's Fermi surface for that many carriers comes from fine k-meshes of its primitive cell, in the same method, at 0 K, and gives the rigid bands' values. The unfolded band's shift and slope at one pair of k-points then give the values with the dopant, and those with the same carriers in a uniform background in its place. Those points lie away from the array's Bragg planes, on HSE06's surface for the nearest of 0.5, 1, 2 or 3 carriers in the cell. An ordered array also slows an orbital just by mixing in the host's states that it folds nearby, as a random alloy wouldn't. So the slope is divided by that which the same mixture of up to 14 of the nearest would have in the rigid bands. The Fermi level and the edges keep the array's repulsion between those states, except among nearly level ones, whose mean is taken. The optical mass is ne²/ε₀ωp², with ωp unscreened, so a measured plasma edge lies lower by about √ε∞. It has no enhancement by phonons. None of these functionals has the carriers' dynamical screening, which narrows a real doped crystal's gap, and only the hybrid has part of their exchange.", "known_error": "The masses missed our check against measured plasma energies: for 10 pairs of host and dopant, HSE06's median error was 32%, and the meta-GGAs' 19 to 34%. In HSE06, Mo in In₂O₃ got no mass, and counts as a miss. P in Ge was within 1%, Sn in In₂O₃ about 10% too light, C in GaAs 45% too heavy, and Nb in SrTiO₃ 65% too light. Two labs' masses for Al in ZnO themselves differ by a factor of 1.8. The rise of the absorption edge, or of the Fermi level over the valence edge, missed our check: for 10 donors in oxides and GaN, HSE06's was always above the measured one, by a median of 0.24 eV, or 82%, and the meta-GGAs' by 0.23 to 0.29 eV. It had the right order in 39 of the 41 pairs of one lab's samples that differ by over 0.05 eV. The gap's narrowing by carriers missed our check: for Si in β-Ga₂O₃ and Zn in GaAs, HSE06 gave only about 12% of that inferred from measurements, and the meta-GGAs about 5%. Which of a dopant's carriers are bound, and its own levels, weren't checked against measurements, and one dopant in a cell can't be a mixture of charge states. Mo on 6.25% of In₂O₃'s In sites has no free electrons here in HSE06, though measured Mo-doped films have 2 to 5×10²⁰ cm⁻³. In our tests on F in ZnO and Al in Si, a cutoff of 620 eV with finer grids moved the meta-GGAs' change of gap, Fermi level and mass by at most 1%. For Al in 54 atoms of Si, a finer k-mesh moved HSE06's by 3%, 1% and under 1%. The array's shape matters. For 147 dopants in two shapes of cell, scaled to one concentration, r²SCAN's change of gap differed by a median of 0.012 eV (28% of it), and for one in ten by over 0.04 eV, or more than its own size. Between two shapes of cell, for 120 donors and acceptors in r²SCAN, the dopant's effect on the Fermi level differed by a median of 0.006 eV (2% of its depth), and for one in ten by over 0.04 eV (9%). Its effect on the mass differed by under 4% of the mass for nine in ten. ", "HSE06, a screened hybrid": {"k_mesh": "3×3×3, through Γ", "spin": "It was started with a moment, and lost it.", "outcome": "Each dopant gives 1 free electron to the host's conduction band, or 2.3×10²¹ cm⁻³.", "undoped_gap_eV": 1.576, "gap_change_eV": -0.238, "conduction_edge": {"shift_eV": -0.321, "weight_kept_percent": 78, "on_the_dopant_percent": 4.3, "split_between": [{"shift_eV": -0.608, "weight_percent": 20}, {"shift_eV": -0.322, "weight_percent": 29}, {"shift_eV": -0.131, "weight_percent": 29}, {"shift_eV": 0.073, "weight_percent": 8}]}, "valence_edge": {"shift_eV": -0.083, "weight_kept_percent": 96, "on_the_dopant_percent": 0.5}, "next_valleys": [{"band": "conduction", "at": "0.25 of the way from K to H", "from_the_edge_when_undoped_eV": 0.125, "change_eV": null}], "free_electrons": {"undoped_in_a_uniform_background": {"gap_change_eV": -0.037, "fermi_level_above_the_conduction_edge_eV": 0.277, "optical_mass_in_electron_masses": 0.58, "unscreened_plasma_energy_eV": 2.34}, "undoped_with_rigid_bands": {"fermi_level_above_the_conduction_edge_eV": 0.273, "optical_mass_in_electron_masses": 0.594, "optical_mass_by_axis": {"across c": 0.533, "along c": 0.772}, "unscreened_plasma_energy_eV": 2.31, "states_at_the_fermi_level_per_eV_cm3": 1.5e+22}}, "notes": ["We couldn't follow the unfolded band at the sampled k-points, where the dopant mixes strongly with it or another band crosses it, so it's given no Fermi level or mass.", "It may also have a state with a moment, as another method does. Their energies weren't compared."]}, "r²SCAN, a meta-GGA": {"k_mesh": "6×6×6, shifted off Γ", "spin": "It was started with a moment, and lost it.", "outcome": "Each dopant gives 1 free electron to the host's conduction band, or 2.3×10²¹ cm⁻³.", "undoped_gap_eV": 1.149, "gap_change_eV": -0.147, "conduction_edge": {"shift_eV": -0.217, "weight_kept_percent": 82, "on_the_dopant_percent": 4.3, "split_between": [{"shift_eV": -0.426, "weight_percent": 22}, {"shift_eV": -0.199, "weight_percent": 30}, {"shift_eV": -0.081, "weight_percent": 30}]}, "valence_edge": {"shift_eV": -0.071, "weight_kept_percent": 97, "on_the_dopant_percent": 0.5}, "next_valleys": [{"band": "conduction", "at": "0.25 of the way from K to H", "from_the_edge_when_undoped_eV": 0.168, "change_eV": 0.199}], "free_electrons": {"undoped_in_a_uniform_background": {"gap_change_eV": -0.011, "fermi_level_above_the_conduction_edge_eV": 0.271, "optical_mass_in_electron_masses": 0.638, "unscreened_plasma_energy_eV": 2.23}, "undoped_with_rigid_bands": {"fermi_level_above_the_conduction_edge_eV": 0.272, "optical_mass_in_electron_masses": 0.642, "optical_mass_by_axis": {"across c": 0.598, "along c": 0.751}, "unscreened_plasma_energy_eV": 2.22, "states_at_the_fermi_level_per_eV_cm3": 1.6e+22}, "rigid_bands'_change_with_spin_orbit_coupling": {"fermi_level's_depth_eV": -0.013, "optical_mass_percent": 14}}, "notes": ["We couldn't follow the unfolded band at the sampled k-points, where the dopant mixes strongly with it or another band crosses it, so it's given no Fermi level or mass.", "It may also have a state with a moment, as another method does. Their energies weren't compared."]}, "TASK, a meta-GGA made for band gaps": {"k_mesh": "6×6×6, shifted off Γ", "spin": "It was started with a moment, and lost it.", "outcome": "The dopant mixes so strongly with the host's conduction band that its electrons are neither clearly free nor clearly bound, so they are given no number, Fermi level or mass.", "undoped_gap_eV": 1.374, "conduction_edge": {"note": "It isn't well defined, since the dopant spreads its weight over levels that lie well apart.", "split_between": [{"shift_eV": -0.48, "weight_percent": 19}, {"shift_eV": -0.188, "weight_percent": 31}, {"shift_eV": -0.067, "weight_percent": 30}, {"shift_eV": 0.095, "weight_percent": 9}]}, "valence_edge": {"shift_eV": -0.071, "weight_kept_percent": 98, "on_the_dopant_percent": 0.5}, "next_valleys": [{"band": "conduction", "at": "0.25 of the way from K to H", "from_the_edge_when_undoped_eV": 0.022, "change_eV": null}], "notes": ["It may also have a state with a moment, as another method does. Their energies weren't compared."]}, "LAK, a meta-GGA made for gaps and bonding": {"k_mesh": "6×6×6, shifted off Γ", "spin": "It was started with a moment, and the array's moments are all parallel. An edge's level is the two spins' mean.", "outcome": "The run's coarse k-mesh counts 0.87 free electrons for each dopant, but our finer estimate is unreliable here, so they are given no number, Fermi level or mass.", "moment_bohr_magnetons": {"in_the_dopant's_sphere": 0.03, "in_its_neighbours'": 0.48}, "undoped_gap_eV": 1.193, "conduction_edge": {"note": "It isn't well defined, since the dopant spreads its weight over levels that lie well apart.", "split_in_the_majority_spin_between": [{"shift_eV": -0.591, "weight_percent": 18}, {"shift_eV": -0.238, "weight_percent": 32}, {"shift_eV": -0.149, "weight_percent": 26}, {"shift_eV": 0.123, "weight_percent": 10}]}, "valence_edge": {"shift_eV": -0.078, "weight_kept_percent": 97, "on_the_dopant_percent": 0.5, "minority_spin_over_majority_eV": 0.049}, "next_valleys": [{"band": "conduction", "at": "0.25 of the way from K to H", "from_the_edge_when_undoped_eV": 0.162, "change_eV": null}]}}, "run_times": ["PBEsol relaxation of a doped cell in VASP, 6 runs (72 atoms): 405 to 1,225 s each on 8 vCPUs (AMD EPYC, Intel Xeon).", "r²SCAN+rVV10 relaxation of a doped cell in VASP, 4 runs (72 atoms): 1,502 to 2,940 s each on 32 vCPUs (AMD EPYC).", "r²SCAN+rVV10 relaxation of a doped cell in VASP (24 atoms): 438 s on 8 vCPUs (Intel Xeon).", "r²SCAN+rVV10 relaxation of a doped cell in VASP, 2 runs (24 atoms): 223 to 723 s each on 16 vCPUs (AMD EPYC, Intel Xeon).", "r²SCAN bands of the doped cell in VASP, 2 runs (24 atoms): 339 to 376 s each on 16 vCPUs (AMD EPYC, Intel Xeon).", "r²SCAN+rVV10 stress of the doped cell in VASP (24 atoms): 1,018 s on 16 vCPUs (AMD EPYC).", "r²SCAN+rVV10 stress of the undoped cell in VASP (24 atoms): 889 s on 8 vCPUs (AMD EPYC).", "r²SCAN bands of the undoped cell in VASP (24 atoms): 214 s on 16 vCPUs (Intel Xeon).", "r²SCAN bands of the undoped cell with carriers in a uniform background in VASP (24 atoms): 278 s on 16 vCPUs (AMD EPYC).", "TASK bands of the doped cell in VASP (24 atoms): 556 s on 16 vCPUs (AMD EPYC).", "TASK bands of the undoped cell in VASP (24 atoms): 199 s on 16 vCPUs (AMD EPYC).", "TASK bands of the undoped cell with carriers in a uniform background in VASP (24 atoms): 232 s on 16 vCPUs (AMD EPYC).", "LAK bands of the doped cell in VASP (24 atoms): 538 s on 16 vCPUs (Intel Xeon).", "LAK bands of the undoped cell in VASP (24 atoms): 329 s on 16 vCPUs (AMD EPYC).", "LAK bands of the undoped cell with carriers in a uniform background in VASP (24 atoms): 316 s on 16 vCPUs (Intel Xeon).", "HSE06 bands of the doped cell in VASP (24 atoms): 5,878 s on 32 vCPUs (AMD EPYC).", "HSE06 bands of the undoped cell in VASP (24 atoms): 2,078 s on 32 vCPUs (AMD EPYC).", "HSE06 bands of the undoped cell with carriers in a uniform background in VASP (24 atoms): 1,857 s on 32 vCPUs (AMD EPYC)."]}